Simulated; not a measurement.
{"formula": "TaNb3Ga2B2", "space_group": "P3m1", "property": "plasma frequency and Fermi velocity", "method": {"name": "r²SCAN", "program": "The DFT code and BoltzTraP2 26.3.1", "known_error": "In our tests on 28 metals, its plasma frequencies missed the measured ones by 13% in the median and were mostly too high, most of all in the magnets Fe and FeSn, at 1.7 and 2.6 times the measured."}, "notes": ["BoltzTraP2 interpolated the bands from 4197 irreducible k-points. The sums over the Fermi surface are at 300 K, without spin–orbit coupling. The plasma frequency is Drude's, unscreened. All electrons are taken to have one mean free path λ, which isn't calculated. Correlations that make electrons heavier are left out."], "structure": {"cell": {"a": 3.2, "c": 13.577}, "sites": [["Ta", "1a", 0, 0, 0], ["Nb", "1a", 0, 0, 0.3141], ["Nb", "1b", "1/3", "2/3", 0.5], ["Nb", "1b", "1/3", "2/3", 0.8155], ["Ga", "1a", 0, 0, 0.6578], ["Ga", "1b", "1/3", "2/3", 0.1571], ["B", "1c", "2/3", "1/3", 0.4071], ["B", "1c", "2/3", "1/3", 0.908]], "relaxed_in": "r²SCAN", "starting_structure": "a calculated one from the Open Quantum Materials Database"}, "values": {"plasma_frequency_eV": 3.45, "rms_fermi_velocity_1e5_m_per_s": 5.49, "resistivity_times_mean_free_path_1e-16_ohm_m2": 24.1, "lowest_plasma_frequency_eV": 3.4, "highest_plasma_frequency_eV": 3.55, "resistivity_times_mean_free_path_along_best_axis_1e-16_ohm_m2": 21.2, "resistivity_times_mean_free_path_along_worst_axis_1e-16_ohm_m2": 25.9}, "ground_state": {"method": "r²SCAN", "program": "dft", "energy_above_hull_meV_per_atom": 116, "magnetic_order": "none"}, "notes_on_the_results": {"notes": ["The plasma frequency is 3.40 eV in the ab plane and 3.55 along c, with a root mean square of 3.45. On their own k-mesh, these sums have 0.23 states per eV and atom at the Fermi level.", "The resistivity times λ is 25.9 × 10⁻¹⁶ Ω m² in the ab plane and 21.2 along c, with a harmonic mean of 24.1."]}, "run_times": {"this_property": ["r²SCAN single point with band energies (8 atoms, 432 k-points, bands at 100 k-points): 37 s on 4 vCPUs (Intel Xeon).", "r²SCAN single point with band energies, 9 runs (8 atoms, 432 k-points): from 6 s (bands at 198 k-points) to 65 s (bands at 2,099 k-points) on 16 vCPUs, summing to 3.9 min.", "BoltzTraP2, band interpolation and Boltzmann transport, 4 runs (8 atoms, 6 bands): from 6 s (198 irreducible k-points) to 14 s (1,286 irreducible k-points) on 4 vCPUs (AMD EPYC), summing to 35 s.", "BoltzTraP2, band interpolation and Boltzmann transport (8 atoms, 6 bands, 4,197 irreducible k-points): 82 s on 32 vCPUs (Intel Xeon).", "Together these used 1.9 vCPU-hours."]}}